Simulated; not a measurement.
{"formula": "Ca2Pd3Ga4Al", "space_group": "P-4m2", "property": "electric field gradients and quadrupole couplings", "method": {"name": "r²SCAN", "program": "our DFT code", "known_error": "In our tests on 74 crystals, 83 quadrupole couplings of various elements lay typically 10% from the measured ones, and within 25% four times in five, though small ones can be far off."}, "notes": ["The gradients are for atoms at rest. Vzz is the tensor's principal value of largest size. A coupling is the size of eQVzz/h, for the isotope's tabulated quadrupole moment Q (Stone, IAEA, INDC(NDS)-0833, 2021). A site's number counts its element's sites in the structure's order."], "caution": "Some of these results are doubtful; see the notes after them.", "structure": {"cell": {"a": 4.138, "c": 11.033}, "sites": [["Ca", "2g", 0, 0.5, 0.2516], ["Pd", "1a", 0, 0, 0], ["Pd", "2g", 0, 0.5, 0.6325], ["Ga", "1c", 0.5, 0.5, 0.5], ["Ga", "1d", 0, 0, 0.5], ["Ga", "2g", 0, 0.5, 0.8594], ["Al", "1b", 0.5, 0.5, 0]], "relaxed_in": "r²SCAN", "starting_structure": "a calculated one from the Alexandria database"}, "values": {"sites": {"Ca": {"Vzz_1e21_V_per_m2": 1.53, "asymmetry": 0.04, "isotope": "43Ca", "quadrupole_coupling_size_MHz": 1.51, "highest_NQR_line_MHz": 0.323}, "Pd1": {"Vzz_1e21_V_per_m2": 0.5, "asymmetry": 0.0, "isotope": "105Pd", "quadrupole_coupling_size_MHz": 7.98, "highest_NQR_line_MHz": 2.4}, "Pd2": {"Vzz_1e21_V_per_m2": -4.12, "asymmetry": 0.12, "isotope": "105Pd", "quadrupole_coupling_size_MHz": 65.7, "highest_NQR_line_MHz": 19.7}, "Ga1": {"Vzz_1e21_V_per_m2": -2.61, "asymmetry": 0.0, "isotope": "69Ga", "quadrupole_coupling_size_MHz": 10.8, "highest_NQR_line_MHz": 5.41}, "Ga2": {"Vzz_1e21_V_per_m2": -2.8, "asymmetry": 0.0, "isotope": "69Ga", "quadrupole_coupling_size_MHz": 11.6, "highest_NQR_line_MHz": 5.79}, "Ga3": {"Vzz_1e21_V_per_m2": -2.43, "asymmetry": 0.63, "isotope": "69Ga", "quadrupole_coupling_size_MHz": 10.1, "highest_NQR_line_MHz": 5.35}, "Al": {"Vzz_1e21_V_per_m2": -0.65, "asymmetry": 0.0, "Vzz_axis": "along c", "isotope": "27Al", "quadrupole_coupling_size_MHz": 2.3, "highest_NQR_line_MHz": 0.69}}}, "ground_state": {"method": "r²SCAN", "program": "our DFT code", "energy_above_hull_meV_per_atom": 71, "magnetic_order": "none"}, "notes_on_the_results": {"notes": ["By Löwdin's projections, Al's p orbital along the axis of Vzz holds 0.77 electrons, and the two across it 0.72 each on average. These counts move charge from anions to cations, so they compare only between sites with like neighbours, and to about 0.03 electron. In our tests an imbalance of under 0.2 electron followed the gradient poorly.", "The gradient at Pd1 and Pd2 is what is left of large parts that cancel. In our repeats of gradients over 0.3 × 10²¹ V/m² that passed our other checks, our DFT code's and VASP's sizes differed by over a quarter at 3 of 36 sites of Pd and 12 of 55 of Pt.", "At Ca, Pd1, Pd2, Ga1, Ga2 and Ga3, a coarser mesh of k-points may change the gradient by up to a quarter, or by 0.04 × 10²¹ V/m² where it is small."]}, "run_times": {"this_property": ["Our DFT code, r²SCAN single point with electric field gradients (10 atoms, 2,000 k-points): 23 s on 16 vCPUs (AMD EPYC).", "Our DFT code, r²SCAN single point with electric field gradients (10 atoms, 968 k-points): 41 s on 4 vCPUs (AMD EPYC).", "Our DFT code, r²SCAN single point (10 atoms, 432 k-points): 36 s on 4 vCPUs (AMD EPYC).", "Together these used 11 vCPU-minutes."]}}